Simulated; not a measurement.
{"formula": "AlSb", "space_group": "F-43m", "property": "the cohesive energy", "method": {"name": "diffusion Monte Carlo on cohesion, starting from the crystal as relaxed in r²SCAN+rVV10", "program": "QMCPACK 4.4.0; Quantum ESPRESSO 7.5", "as_run": ["QMCPACK calculated the energy by diffusion Monte Carlo, with the nodes of LDA's orbitals, for the structure that r²SCAN+rVV10 relaxed, and moved no atom."], "by_quantity": ["cohesive energy: diffusion Monte Carlo"], "in_general": "Fixed-node diffusion Monte Carlo on LDA's orbitals with ccECP pseudopotentials, extrapolated from two supercells and two time steps, without vibrations or spin–orbit coupling. In our tests this set-up missed twelve simple crystals' measurements without zero-point energy (Goldzak et al., 2022) by 0.05 eV per atom on average and 0.12 at most. r²SCAN's average was 0.06. This set-up missed some compounds of Ti or later groups' metals by up to 0.8. Quantum ESPRESSO gives the crystal's orbitals and size corrections, and QMCPACK its energy. The free atoms are QMCPACK's on PySCF's orbitals, or PySCF's alone for H, Li, Be, Na and Mg. Our own scripts extrapolate the energies.", "caveats": ["The error is that of the walks' statistics and of the extrapolation from two supercells to an endless crystal, with an allowance for the fixed nodes and the pseudopotentials. That allowance, 0.06 eV per atom, mostly cancels between two forms of one formula. But a run scatters by about 0.02, or about its statistical error where that is larger, and such scatter doesn't cancel."]}, "notes": ["QMCPACK calculated the energy by diffusion Monte Carlo, with the nodes of LDA's orbitals, for the structure that r²SCAN+rVV10 relaxed, and moved no atom.", "The error is that of the walks' statistics and of the extrapolation from two supercells to an endless crystal, with an allowance for the fixed nodes and the pseudopotentials. That allowance, 0.06 eV per atom, mostly cancels between two forms of one formula. But a run scatters by about 0.02, or about its statistical error where that is larger, and such scatter doesn't cancel. The statistical error is a chosen aim, which longer walks would lower."], "structure": {"cell": {"a": 6.159}, "sites": [["Al", "4a", 0, 0, 0], ["Sb", "4c", 0.25, 0.25, 0.25]], "relaxed_in": "r²SCAN+rVV10", "starting_structure": "a measured one from the Crystallography Open Database"}, "values": {"cohesive_energy_by_diffusion_Monte_Carlo_in_eV_per_atom": 3.36, "correction_by_diffusion_Monte_Carlo_to_the_cohesive_energy_in_eV_per_atom": -0.15}, "notes_on_the_results": {"notes": ["Cohesive energy by diffusion Monte Carlo: 3.36 ± 0.07 eV per atom, from free atoms with the same pseudopotentials, without zero-point motion.", "r²SCAN+rVV10 itself gives 3.51 eV per atom, so the correction by diffusion Monte Carlo is −0.15 ± 0.07.", "The walks were in supercells of 16 and 60 atoms at a time step of 0.025 Ha⁻¹, and in the smaller at 0.05 too. Their cohesive energies were first corrected in LDA, by +0.061 and −0.042 eV per atom for their k-points, and by −0.297 and −0.079 for their size, after Kwee, Zhang and Krakauer (2008). The extrapolation to an endless crystal then changes the larger's by −0.020, and that to no time step by +0.010. The walks' statistics alone give an error of 0.012. In our tests this set-up bound four binary compounds of Mg or Al too weakly, by 0.05 to 0.12 eV per atom, so the cohesive energy of AlSb may be too low by about that much."], "on_the_method": {"caveats": ["The walks' statistics alone give an error of 0.012. In our tests this set-up bound four binary compounds of Mg or Al too weakly, by 0.05 to 0.12 eV per atom, so the cohesive energy of AlSb may be too low by about that much."], "uncertainty_of_the_calculation": {"cohesive energy": "0.07 eV per atom"}}}, "run_times": {"this_calculation": ["Quantum ESPRESSO, LDA ground states without and with the KZK finite-size correction (2 atoms, 6×6×6 k-mesh, 80 Ry cutoff): 6 s on 16 vCPUs (AMD EPYC)."]}}